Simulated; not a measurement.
{"material": "amorphous Si₆₅Sr₂₀B₁₅ oxynitride with 47% N", "nominal_atomic_percent": {"B": 6.26, "N": 27.39, "O": 30.89, "Si": 27.12, "Sr": 8.34}, "how_its_cells_were_made": "The learned potential PET-MAD-S 1.6 cooled 6 melts of about 100 atoms (starting temperature 3600 to 4300 K) at 100 to 120 K/ps, with its pressure corrected to DFT's, to 45% of their starting temperature, and then to 300 K in a few ps. VASP, in r²SCAN+rVV10 without spin, then relaxed each glass's atoms and volume at 0 K. Springs kept the hot anions from pairing. So fast a quench leaves more disorder than a real glass has, and the composition may really crystallise or unmix.", "caution": "Some of these results are doubtful; see the notes after them.", "cell": "Number 4 of 6. One cell's values scatter about the glass's.", "atoms_in_the_cell": {"B": 6, "N": 28, "O": 32, "Si": 28, "Sr": 9}, "structure": {"method": "A learned potential's quench, last relaxed in r²SCAN+rVV10 by our DFT code.", "cubic_cell_side_angstrom": 11.177, "positions_angstrom": {"B": [[2.69, 8.74, 0.52], [9.04, 0.98, 9.24], [2.23, 9.45, 4.97], [4.82, 2.12, 1.42], [3.04, 4.55, 9.67], [4.26, 1.71, 6.02]], "N": [[10.2, 8.45, 8.41], [3.25, 9.37, 5.88], [1.69, 4.77, 1.47], [3.46, 2.57, 1.09], [5.11, 2.53, 5.5], [8.74, 9.86, 2.89], [5.4, 2.56, 2.65], [0.83, 10.18, 9.86], [9.32, 10.77, 9.67], [9.91, 2.1, 9.0], [5.55, 10.55, 7.07], [2.94, 5.87, 10.36], [9.42, 4.79, 3.33], [8.11, 6.68, 7.74], [3.28, 8.73, 10.39], [8.6, 7.33, 3.95], [8.97, 5.65, 10.56], [11.0, 3.14, 2.34], [1.82, 7.95, 8.48], [2.01, 9.87, 1.21], [2.97, 3.47, 3.71], [2.13, 3.47, 9.86], [1.15, 1.31, 0.2], [8.04, 4.26, 8.08], [2.48, 7.58, 1.35], [9.38, 8.42, 0.49], [6.32, 5.61, 9.79], [4.18, 5.26, 1.7]], "O": [[5.8, 5.45, 7.03], [8.68, 2.13, 3.84], [7.69, 0.48, 5.67], [3.23, 10.48, 8.41], [10.29, 0.65, 5.1], [6.88, 5.64, 2.61], [1.13, 10.36, 4.99], [0.92, 3.09, 5.33], [10.65, 6.05, 1.44], [2.2, 8.55, 3.89], [7.71, 8.55, 9.55], [4.35, 7.01, 8.37], [0.04, 5.92, 7.79], [7.1, 9.33, 4.94], [7.71, 5.18, 5.3], [0.87, 5.35, 3.85], [9.02, 2.53, 6.47], [5.07, 4.88, 4.25], [2.37, 5.26, 5.92], [10.67, 10.7, 1.19], [4.03, 4.43, 8.72], [8.06, 9.56, 7.25], [7.27, 10.22, 0.29], [8.51, 2.84, 1.39], [5.57, 1.52, 0.43], [3.36, 0.9, 6.48], [5.07, 7.38, 3.31], [7.72, 1.36, 8.73], [0.16, 6.94, 10.33], [9.93, 9.19, 5.34], [0.0, 8.53, 2.58], [11.05, 10.71, 7.35]], "Si": [[4.72, 3.25, 4.05], [9.96, 9.37, 1.85], [2.32, 2.36, 11.05], [6.97, 10.29, 6.27], [1.83, 4.3, 4.77], [8.88, 1.46, 5.29], [3.91, 10.5, 6.89], [10.01, 6.75, 0.11], [8.59, 8.94, 4.29], [0.88, 10.87, 0.3], [0.08, 4.86, 2.45], [1.6, 8.62, 2.39], [8.6, 2.69, 8.05], [9.36, 3.21, 2.74], [5.22, 5.85, 2.95], [10.87, 10.46, 5.75], [0.24, 7.21, 8.71], [8.15, 5.76, 3.79], [5.2, 5.59, 8.57], [2.23, 9.48, 9.21], [3.05, 3.93, 2.08], [3.13, 7.27, 9.42], [7.44, 5.36, 6.86], [7.93, 5.63, 9.27], [10.65, 10.07, 8.82], [2.75, 5.98, 0.89], [8.49, 8.27, 8.12], [8.46, 9.53, 10.62]], "Sr": [[0.76, 3.53, 7.64], [6.62, 4.1, 0.58], [1.11, 1.45, 3.48], [5.77, 11.14, 9.64], [6.93, 8.19, 1.91], [10.68, 6.61, 5.45], [7.32, 0.8, 2.13], [4.09, 6.97, 5.68], [10.56, 3.4, 11.03]]}}, "density": {"method": "The volume that VASP's r²SCAN+rVV10 gave after the learned potential's quench.", "known_error": "It was 4% from the measured density (root mean square) in 45 oxide glasses and dense films.", "g_per_cm3": 3.03}, "thermal_conductivity": {"method": "Calculated by the harmonic theory of Allen and Feldman, in r²SCAN+rVV10 without spin, by our plane-wave PAW DFT code. That relaxed the cell's atoms again at its volume, to 0.003 eV/Å, and found its force constants by perturbation theory, at 500 eV and Γ. They were interpolated to 4×4×4 wavevectors, with the long-ranged forces of the Born charges. A mode's diffusivity sums its couplings to the others by the heat flux, and we gave that sum's delta function a Gaussian's standard deviation of 1.5 meV, which is four spacings of the lower half of the modes. The modes have Bose–Einstein statistics, and the structure is frozen at every temperature. Anharmonicity, the long free paths of sound waves, any electrons' heat and a film's interfaces are left out.", "known_error": "It usually reads low, and it failed its check on films. For about 55 bulk oxide glasses at room temperature, it gave a median 0.8 of the measured value, and 0.65 to 1.1 for eight in ten. About a quarter of those were measured as diffusivities, which we multiplied by our own heat capacities. For 19 oxide and nitride films the median was 0.8 too, but that range was 0.5 to 1.6, and it predicted the changes between one laboratory's films no better than assuming none. In–Zn and In–Ga–Zn oxides read 0.45 to 0.75, and no oxide of Hf or Zr could be checked. Other temperatures are nearly unchecked, and the cold values can be much lower still, as Si₃N₄'s was at 100 K.", "at_300_k_w_per_m_k": 0.766, "along_x_y_and_z_at_300_k_w_per_m_k": [0.701, 0.786, 0.81], "by_temperature_w_per_m_k": {"100 K": 0.361, "150 K": 0.515, "200 K": 0.625, "250 K": 0.706, "300 K": 0.766, "400 K": 0.847, "500 K": 0.897, "600 K": 0.929}}, "dielectric_response": {"method": "Perturbation theory in r²SCAN+rVV10 by our DFT code, on a shifted 2×2×2 mesh, with the ions' part from the harmonic modes at Γ. One soft mode can dominate that part in a cell.", "known_error": "These weren't themselves checked against measurements. In 356 oxide cells both constants were a median 2% above those of a method in VASP, whose static constant erred by about 25% against measured oxides. That one was 1.6 to 1.8 times too high for five of nine films with much La or Zr, and only 0.4 to 0.6 of the four highest measured constants, those of Nb₂O₅, SrTa₂O₆, LaLuO₃ and a bismuth borate.", "electronic_dielectric_constant": 3.03, "static_dielectric_constant": 8.03, "mean_born_charges_e": {"B": 1.85, "N": -2.16, "O": -1.87, "Si": 3.11, "Sr": 2.47}}, "notes_on_the_results": {"caution": ["In this cell, as last relaxed in r²SCAN+rVV10 by our DFT code, boron has only two neighbours within 2 Å at 1 of 6 sites. The learned potential's fast quench often leaves such atoms, which a real glass needn't have. In r²SCAN+rVV10, cells with them typically have a harmonic mode at 1,800 to 2,100 cm⁻¹, which cells without them lack."]}, "run_times": ["r²SCAN+rVV10 relaxation, perturbation theory with a field and Allen–Feldman sums in our DFT code (103 atoms): 451 s on 16 vCPUs (AMD EPYC)."]}